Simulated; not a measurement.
{"formula": "C12H14AgF6N6P", "space_group": "C2/c", "property": "surface energy and band edges", "of": {"face": "(2 0 -1)", "terminations": ["H, with C at 0.49 Å, N at 0.66 Å, H (out of CH2F) at 0.86 Å, C at 0.97 Å, C at 1.26 Å, H at 1.38 Å, CHN (out of C2H2N2PF2) at 1.68 Å, N at 2.21 Å, CH (out of CH2F) at 2.47 Å, H at 2.92 Å, H (out of HF) at 3.05 Å, C at 3.16 Å and Ag at 3.53 Å beneath it as cut", "H, with F (out of HF) at 0.26 Å, C at 0.50 Å, N at 0.66 Å, HF (out of CH2F) at 0.84 Å, C at 0.97 Å, C at 1.26 Å, H at 1.38 Å, CHNPF2 (out of C2H2N2PF2) at 1.66 Å, N at 2.21 Å, CHF (out of CH2F) at 2.47 Å, H at 2.92 Å, HF at 3.05 Å, C at 3.16 Å and Ag at 3.54 Å beneath it as cut"]}, "method": {"name": "r²SCAN+rVV10 on a slab", "program": "dft"}, "notes": ["The cut isn't flat, but goes round some atoms.", "The cut breaks 2.0 Ag–N (2.11 Å) bonds per nm², besides 2.0 Ag–N (2.97 Å) contacts, for the two new faces together.", "The slab's two sides differ, so its energy and stress are their means, and any pair of numbers is in the order of the terminations.", "The slab is bare and stoichiometric. A learned potential (PET-OMat) chose its cut.", "The remaining notes are on the crystal's structure and ground state.", "r²SCAN+rVV10 puts Cu's and Ag's filled d levels too high, so such a compound's gap is typically 0.6 to 1.1 eV too narrow, and can close."], "caution": "Some of these results are doubtful; see the notes after them.", "values": {"mean_surface_energy_J_per_m2": null, "ionisation_energy_eV": null, "electron_affinity_eV": null}, "structure": {"cell": {"a": 15.405, "b": 6.418, "c": 15.743, "beta": 106.89}, "sites": [["Ag", "4c", 0.25, 0.25, 0], ["C", "8f", 0.0322, 0.0575, 0.4277], ["C", "8f", 0.0562, 0.1459, 0.0621], ["C", "8f", 0.1524, 0.1563, 0.5619], ["C", "8f", 0.1632, 0.3513, 0.5248], ["C", "8f", 0.2227, 0.0644, 0.3485], ["C", "8f", 0.2363, 0.2546, 0.3125], ["P", "4e", 0, 0.5687, 0.25], ["N", "8f", 0.0949, 0.0073, 0.5143], ["N", "8f", 0.2028, 0.1074, 0.6444], ["N", "8f", 0.2256, 0.4856, 0.5696], ["H", "8f", 0.0174, 0.0873, 0.8901], ["H", "8f", 0.0438, 0.2899, 0.0232], ["H", "8f", 0.063, 0.1622, 0.3906], ["H", "8f", 0.1041, 0.1779, 0.1264], ["H", "8f", 0.1227, 0.3998, 0.4596], ["H", "8f", 0.1722, 0.0467, 0.8131], ["H", "8f", 0.1955, 0.2975, 0.2463], ["F", "4e", 0, 0.317, 0.25], ["F", "4e", 0, 0.8202, 0.25], ["F", "8f", 0.0559, 0.4323, 0.6774], ["F", "8f", 0.0947, 0.4298, 0.8298]], "relaxed_in": "r²SCAN+rVV10", "starting_structure": "a measured one from the Crystallography Open Database", "slab": {"atoms": 240, "thickness_A": 22.6, "surface_cell": {"a": 6.42, "b": 15.72, "gamma": 78.2}}}, "ground_state": {"method": "r²SCAN+rVV10", "program": "dft", "energy_above_hull_meV_per_atom": 222, "magnetic_order": "none"}, "notes_on_the_results": {"notes": ["As cut, the slab has an electric field inside, from a polar cut or from charge that passes between its sides, and it wasn't relaxed. Another termination of this face needn't have one. Such a field tilts a slab's levels, and makes its energy depend on its thickness. So its figures are unreliable, and none is given as a value.", "The remaining notes are on the crystal's structure and ground state.", "Its volume ends 5% smaller than in the measured structure from which it began. The calculation leaves out thermal and zero-point expansion."], "on_the_method": {"known_error": "None applies, since it gives no value."}}, "run_times": {"this_property": ["The learned potential PET-OMat, first guess at the structure, which DFT may not use (80 atoms): 42 s on 4 vCPUs (AMD EPYC).", "The learned potential PET-OMat, screening and relaxations of candidate slabs, 8 runs: from 9 s (at most 128 atoms) to 26 min (at most 200 atoms, 7 faces) on 16 vCPUs, summing to 64 min.", "r²SCAN+rVV10 single point, 19 runs: from 17 s (80 atoms, 30 k-points) to 12 min (240 atoms, 28 k-points, cell with vacuum) on 16 vCPUs, summing to 73 min.", "r²SCAN+rVV10 relaxation in a fixed cell, 4 runs (cell with vacuum): from 2.0 min (160 atoms, 6 k-points, 13 steps) to 20 min (240 atoms, 18 k-points, 25 steps) on 16 vCPUs, summing to 29 min.", "r²SCAN+rVV10 single point with band energies, 2 runs: 9 s (80 atoms, 15 k-points, bands at 1 k-point) and 10 min (240 atoms, 36 k-points, bands at 14 k-points, cell with vacuum) on 16 vCPUs (AMD EPYC).", "HSE06 single point with band energies (80 atoms, 15 k-points, bands at 2 k-points): 41 s on 32 vCPUs (AMD EPYC).", "Together these used 48 vCPU-hours.", "These runs were for 6 cuts of its faces together."]}}